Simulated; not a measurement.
{"formula": "Sr2Cu3ZnAs4", "space_group": "P-4m2", "property": "plasma frequency and Fermi velocity", "method": {"name": "r²SCAN", "program": "The DFT code and BoltzTraP2 26.3.1", "known_error": "In our tests on 28 metals, its plasma frequencies missed the measured ones by 13% in the median and were mostly too high, most of all in the magnets Fe and FeSn, at 1.7 and 2.6 times the measured."}, "notes": ["BoltzTraP2 interpolated the bands from 660 irreducible k-points. The sums over the Fermi surface are at 300 K, without spin–orbit coupling. The plasma frequency is Drude's, unscreened. All electrons are taken to have one mean free path λ, which isn't calculated. Correlations that make electrons heavier are left out."], "structure": {"cell": {"a": 4.326, "c": 10.204}, "sites": [["Sr", "2g", 0, 0.5, 0.2556], ["Cu", "1a", 0, 0, 0], ["Cu", "2g", 0, 0.5, 0.6214], ["Zn", "1b", 0.5, 0.5, 0], ["As", "1c", 0.5, 0.5, 0.5], ["As", "1d", 0, 0, 0.5], ["As", "2g", 0, 0.5, 0.8622]], "relaxed_in": "r²SCAN", "starting_structure": "a calculated one from the Alexandria database"}, "values": {"plasma_frequency_eV": 4.41, "rms_fermi_velocity_1e5_m_per_s": 10.1, "resistivity_times_mean_free_path_1e-16_ohm_m2": 27.9, "lowest_plasma_frequency_eV": 0.8, "highest_plasma_frequency_eV": 5.37, "resistivity_times_mean_free_path_along_best_axis_1e-16_ohm_m2": 19.2, "resistivity_times_mean_free_path_along_worst_axis_1e-16_ohm_m2": 313}, "ground_state": {"method": "r²SCAN", "program": "dft", "energy_above_hull_meV_per_atom": 25, "magnetic_order": "none"}, "notes_on_the_results": {"notes": ["The plasma frequency is 5.37 eV in the ab plane and 0.80 along c, with a root mean square of 4.41. On their own k-mesh, these sums have 0.14 states per eV and atom at the Fermi level.", "The resistivity times λ is 19.2 × 10⁻¹⁶ Ω m² in the ab plane and 313 along c, with a harmonic mean of 27.9."]}, "run_times": {"this_property": ["r²SCAN single point with band energies (10 atoms, 256 k-points, bands at 50 k-points): 33 s on 4 vCPUs (AMD EPYC).", "r²SCAN single point with band energies, 6 runs (10 atoms, 256 k-points): from 15 s (bands at 126 k-points) to 55 s (bands at 320 k-points) on 16 vCPUs, summing to 3.4 min.", "BoltzTraP2, band interpolation and Boltzmann transport, 4 runs (10 atoms, 6 bands): from 5 s (50 irreducible k-points) to 8 s (660 irreducible k-points) on 4 vCPUs (Intel Xeon), summing to 24 s.", "Together these used 58 vCPU-minutes."]}}